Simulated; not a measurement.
{"conductor": "RhAl (CsCl type)", "grain_boundary": "asymmetric 52.2° boundary (3 -4 0)/(2 -11 10) (Σ75)", "guest": "Rh in place of Al", "series": ["Rh in place of Al at the asymmetric 52.2° boundary (3 -4 0)/(2 -11 10) (Σ75) of RhAl (CsCl type)", "3.01 guests per nm² at the asymmetric 52.2° boundary (3 -4 0)/(2 -11 10) (Σ75) of RhAl (CsCl type)"], "method_of_the_energies": "Plane-wave PAW DFT in our DFT code, at 0 K, without vibrations or spin–orbit coupling. The periodic cell has 326 atoms, and two boundaries about 17 Å apart, which an inversion makes alike. r²SCAN relaxed its atoms (to 0.015 eV/Å, on a coarser mesh, and without the program's test for saddles) and its third vector. The energies are single points on a mesh of 16 k-points in the whole zone, in a single layer along the normal, with a Gaussian smearing of 0.15 eV extrapolated to none, and with the search for lower electronic states on. Those in PBEsol and RPBE are on r²SCAN's structures, scaled evenly to each method's own bulk volume. The plane waves fade out smoothly around 450 eV in r²SCAN, 450 eV in PBEsol and 450 eV in RPBE. The segregation energy is the mean cost of moving a guest to the boundary from the perfect crystal, so a negative one favours the boundary. In the perfect crystal the guest is the same antisite, which needn't be the way in which the crystal takes up that excess. That cell is fixed, and has 144 sites and 70 k-points. Any of the host's formula units that are gained or lost count at the bulk's energy. The clean boundary has the same cutoffs and k-points.", "method_of_the_resistance": "Landauer transmission at zero bias between two semi-infinite perfect crystals, from plane-wave PAW DFT in our DFT code, in r²SCAN, PBEsol and LAK (the meta-GGA of Lebeda, Aschebrock and Kümmel), all on one structure. The junction's potential comes from a slab of 466 atoms, with about 15 Å or more of each crystal, k-points that span 38 Å or more, a Gaussian smearing of 0.1 eV and no search for lower electronic states. Each crystal's potential comes from a bulk run of its own. The plane waves fade out smoothly around 450 eV in r²SCAN, 360 eV in PBEsol and 570 eV in LAK. The conductance per area, G, is averaged over the electrons' energies at 300 K, with the atoms at rest, and is summed over 50 inequivalent k-points in r²SCAN, on a fixed mesh of 12×8. With G₁ and G₂ the perfect crystals' ballistic conductances, the specific resistance is 1/G − (1/G₁ + 1/G₂)/2, a formula that takes the arriving electrons' directions to be randomised. 1 fΩ m² is 10⁻¹⁵ Ω m². The junction is one boundary of the periodic cell, cut midway to the next on each side, and not relaxed again. The program's second, refined self-consistent run was left out.", "structure_found_by": "The clean boundary is the lowest that r²SCAN relaxed after a search on learned potentials. Each of its repeats was given 4 guests. 4 independent searches, and one more from their best, made 13,010 trials on the learned NEP89 and PET-MAD-XS, many with annealing, that varied the guests' places and the host's atoms. The learned PET-MAD ranked the best, and another learned potential annealed the lowest again. r²SCAN relaxed 15 candidates, and this is the lowest that ended soundly, as the relaxation's mesh ranked them. No larger repeat was tried, and the search kept the boundary to a layer about 10 Å thick. The host could rebuild, so the added resistance includes any change of the host's own form, and the segregation energy any gain that the clean boundary's search had missed. A guest here is one more Rh atom and one Al atom fewer, on no fixed site.", "tests": "For three lone O and C atoms at such boundaries in Ru and Cu, finer meshes at the boundary changed the segregation energy by at most 0.025 eV (2.5%). A finer sum over k-points, with 15 Å of each crystal in place of 11, changed the added resistance by at most 3% of itself. Thicker grains weren't tested with a guest. Without one, grains about 1.7 times as thick changed the resistance by 7% in MoSi2, by 4% in Cu and by under 2% in seven other conductors. On 15 ordered grain boundaries in 11 conductors, 25 Å of each crystal in the slab changed the resistance by at most 0.5%. As a second code, SIESTA with TBtrans repeated 21 of our smaller general boundaries and faults in PBEsol, on the same structures and by the same formula. Of those, 9 had guests, and all were drawn at random. Our DFT code's whole resistance differed from SIESTA's by a median 0.9%, and by at most 19%.", "lab_check": "We found no usable measurement of what a known amount of an impurity adds to a boundary's resistance. On elemental metals' clean boundaries this method missed its lab check, as in earlier studies, since real polycrystals resisted up to several times as much. These energies haven't been compared with measurements.", "geometry": {"chosen": "At random, from the boundaries with unlike planes on the two sides that fit a small periodic cell, are turned by over 15° and lie over 10° from a symmetric one, leaving out those near Σ3 to Σ11. It stands for a general boundary, but isn't a draw from a real film's.", "lower grain": {"plane": "(3 -4 0)", "along_x": "[0 0 -1]"}, "upper grain": {"plane": "(2 -11 10)", "along_x": "[-1 -2 -2]"}, "disorientation_deg": 52.2, "that_smallest_equivalent_rotation's_axis_from_the_boundary's_normal_deg": 90, "sigma": 75, "largest_strain_of_either_grain_in_the_plane_percent": 0.0, "r²SCAN_lattice_constants_A": [2.979, 2.979, 2.979]}, "doubts": ["The added resistance includes any change of the host's own form, which wasn't told apart from the guests' effect."], "guests_per_nm2": 3.01, "Rh_atoms_beyond_the_formula's_per_nm2": 6.0, "segregation_energy_eV": {"r²SCAN": -1.41, "PBEsol": -1.25, "RPBE": -1.22}, "resistance": {"r²SCAN": {"specific_resistance_fOhm_m2": 5.03, "conductance_per_fOhm_m2": 0.1347, "perfect_crystal's_ballistic_conductance_per_fOhm_m2": {"lower grain": 0.419, "upper grain": 0.417}, "percent_of_channels_reflected": {"lower grain": 67.8, "upper grain": 67.7}, "percent_that_must_reflect_for_want_of_a_channel_at_the_same_wavevector_of_this_cell": {"lower grain": 7.0, "upper grain": 7.0}, "change_in_the_resistance_on_every_other_k_point_percent": 0.2}, "PBEsol": {"specific_resistance_fOhm_m2": 4.92, "conductance_per_fOhm_m2": 0.1378, "perfect_crystal's_ballistic_conductance_per_fOhm_m2": {"lower grain": 0.429, "upper grain": 0.427}, "percent_of_channels_reflected": {"lower grain": 67.9, "upper grain": 67.7}, "percent_that_must_reflect_for_want_of_a_channel_at_the_same_wavevector_of_this_cell": {"lower grain": 7.0, "upper grain": 6.0}, "change_in_the_resistance_on_every_other_k_point_percent": 0.5}, "LAK": {"specific_resistance_fOhm_m2": 5.27, "conductance_per_fOhm_m2": 0.1291, "perfect_crystal's_ballistic_conductance_per_fOhm_m2": {"lower grain": 0.407, "upper grain": 0.403}, "percent_of_channels_reflected": {"lower grain": 68.2, "upper grain": 68.0}, "percent_that_must_reflect_for_want_of_a_channel_at_the_same_wavevector_of_this_cell": {"lower grain": 8.0, "upper grain": 7.0}, "change_in_the_resistance_on_every_other_k_point_percent": -0.5}}, "its_range_across_methods_as_percent_of_their_mean": 7.0, "resistivity_that_one_such_boundary_across_a_line_every_10_nm_would_add_uOhm_cm": {"r²SCAN": 50.3, "PBEsol": 49.2, "LAK": 52.7}, "the_clean_boundary": {"r²SCAN_energy_J_m2": 1.72, "specific_resistance_fOhm_m2": {"r²SCAN": 5.48, "PBEsol": 5.24, "LAK": 5.91}}, "added_resistance": {"fOhm_m2": {"r²SCAN": -0.45, "PBEsol": -0.32, "LAK": -0.63}, "as_percent_of_the_clean": {"r²SCAN": -8.1, "PBEsol": -6.2, "LAK": -10.7}, "agreement": "Every method has the resistance fall.", "fOhm_m2_on_every_other_k_point": {"r²SCAN": -0.18, "PBEsol": -0.11, "LAK": -0.34}}, "the_boundary": {"about": "In r²SCAN, against the perfect crystal with as many atoms, so that the excess volume and the changes in pairs include the change of composition. An atom is disturbed if its dozen or so nearest neighbours lie, as a root mean square, over 0.26 Å from their places on either side, where one of the wrong element counts as missing. A guest's neighbours reach to 1.25 times its shortest bond to another element, allowing for the atoms' sizes.", "the_guest_in_the_bulk": {"sort": "in an atom's place", "neighbours_A": [["Rh", 2.65], ["Rh", 2.65], ["Rh", 2.65], ["Rh", 2.65], ["Rh", 2.65], ["Rh", 2.65], ["Rh", 2.65], ["Rh", 2.66], ["Al", 2.91], ["Al", 2.91], ["Al", 2.91], ["Al", 2.91], ["Al", 2.91], ["Al", 2.91]], "Voronoi_volume_A3": 13.8, "Bader_charge_e": -0.42}, "host's_atoms_gained_by_each_repeat": 4, "with_the_guests": {"repeat's_area_A2": 133.1, "excess_volume_A3_per_A2": 0.37, "disturbed_atoms_per_nm2": 44.3, "thickness_of_their_layer_A": 6.6, "change_in_pairs_within_2.78_A_per_nm2": {"Al–Al": 2.3, "Al–Rh": -36.8, "Rh–Rh": 12.0}, "shortest_distances_A": {"Al–Al": {"here": 2.68, "in_the_bulk": 2.98}, "Al–Rh": {"here": 2.36, "in_the_bulk": 2.58}, "Rh–Rh": {"here": 2.52, "in_the_bulk": 2.98}}, "roomiest_hole's_distance_to_its_atoms_A": {"here": 2.13, "in_the_bulk": 1.67}}, "clean": {"repeat's_area_A2": 133.1, "excess_volume_A3_per_A2": 0.48, "disturbed_atoms_per_nm2": 36.1, "thickness_of_their_layer_A": 5.2, "change_in_pairs_within_2.78_A_per_nm2": {"Al–Al": 6.0, "Al–Rh": -31.6, "Rh–Rh": 3.8}, "shortest_distances_A": {"Al–Al": {"here": 2.55, "in_the_bulk": 2.98}, "Al–Rh": {"here": 2.31, "in_the_bulk": 2.58}, "Rh–Rh": {"here": 2.64, "in_the_bulk": 2.98}}, "roomiest_hole's_distance_to_its_atoms_A": {"here": 2.23, "in_the_bulk": 1.67}}}, "structure": {"repeat_in_the_plane_A": [[8.9356, 0.0, 0.0], [-2.9785, 14.8927, 0.0]], "lower_crystal": {"fills_the_heights_below_A": -0.149, "vectors_A": [[-2.9785, 0.0, 0.0], [0.0, -14.8927, 0.0], [0.0, -4.17, 0.5957]], "atoms_A": [["Rh", 5.957, 0.0, 0.0], ["Al", 4.468, 2.085, -0.298]]}, "atoms_between_A": [["Rh", 5.957, 0.003, -0.007], ["Rh", 0.0, 0.0, 0.0], ["Rh", 2.978, -0.003, 0.006], ["Al", 4.46, 12.793, 0.296], ["Al", -1.502, 12.79, 0.297], ["Al", 1.478, 12.792, 0.299], ["Rh", 2.962, 10.706, 0.571], ["Rh", -0.013, 10.701, 0.574], ["Rh", 5.943, 10.707, 0.574], ["Al", -1.499, 8.623, 0.876], ["Al", 4.454, 8.624, 0.877], ["Al", 1.48, 8.621, 0.879], ["Rh", 0.004, 6.556, 1.207], ["Rh", 5.955, 6.556, 1.214], ["Rh", 2.982, 6.555, 1.215], ["Al", 1.506, 4.488, 1.532], ["Al", 4.48, 4.486, 1.533], ["Al", 7.453, 4.485, 1.534], ["Rh", 5.974, 2.391, 1.767], ["Rh", 2.994, 2.39, 1.769], ["Rh", 0.015, 2.39, 1.778], ["Al", 1.49, 0.282, 2.055], ["Al", 7.454, 0.287, 2.057], ["Al", 4.485, 0.285, 2.059], ["Rh", 2.972, 13.102, 2.345], ["Rh", -0.013, 13.082, 2.349], ["Rh", 5.948, 13.092, 2.36], ["Al", 4.435, 11.009, 2.661], ["Al", -1.507, 11.001, 2.667], ["Al", 1.465, 10.999, 2.669], ["Rh", 5.928, 8.921, 2.951], ["Rh", -0.025, 8.904, 2.952], ["Rh", 2.955, 8.909, 2.953], ["Al", 7.423, 6.832, 3.352], ["Al", 1.495, 6.843, 3.387], ["Al", 4.472, 6.832, 3.387], ["Rh", 0.017, 4.782, 3.583], ["Rh", 5.967, 4.759, 3.603], ["Rh", 3.0, 4.777, 3.608], ["Al", 4.494, 2.691, 3.855], ["Al", 1.525, 2.695, 3.859], ["Al", 7.481, 2.697, 3.884], ["Rh", 2.996, 0.56, 4.059], ["Rh", 5.993, 0.581, 4.087], ["Rh", 0.02, 0.573, 4.097], ["Al", 1.465, 13.352, 4.478], ["Al", -1.51, 13.367, 4.508], ["Al", 4.46, 13.39, 4.513], ["Rh", 2.943, 11.32, 4.672], ["Rh", 5.913, 11.313, 4.696], ["Rh", -0.046, 11.281, 4.701], ["Al", -1.56, 9.179, 5.031], ["Al", 4.403, 9.208, 5.036], ["Al", 1.444, 9.214, 5.063], ["Rh", 5.946, 7.116, 5.404], ["Rh", -0.017, 7.117, 5.406], ["Rh", 2.975, 7.136, 5.449], ["Al", 7.481, 5.078, 5.789], ["Al", 1.575, 5.079, 5.821], ["Rh", 0.089, 2.994, 5.865], ["Rh", 3.047, 2.964, 5.873], ["Rh", 5.996, 2.946, 5.881], ["Al", 4.49, 5.082, 6.028], ["Al", 4.51, 0.831, 6.063], ["Al", 1.55, 0.85, 6.1], ["Al", 7.57, 0.875, 6.189], ["Rh", -0.029, 13.623, 6.482], ["Rh", 2.953, 13.604, 6.498], ["Rh", 5.951, 13.712, 6.587], ["Al", 4.439, 11.666, 6.844], ["Al", -1.638, 11.597, 6.853], ["Al", 1.368, 11.608, 6.928], ["Rh", 2.917, 9.648, 6.971], ["Rh", -0.161, 9.524, 6.994], ["Rh", 5.838, 9.512, 6.996], ["Al", 1.289, 7.319, 7.578], ["Rh", 0.121, 5.084, 7.88], ["Rh", 6.179, 5.29, 7.9], ["Rh", 3.1, 1.016, 7.942], ["Al", 7.4, 3.077, 7.966], ["Rh", 6.005, 0.927, 8.013], ["Rh", 0.336, 1.397, 8.142], ["Al", 1.979, 3.413, 8.167], ["Rh", 3.259, 5.743, 8.246], ["Rh", 4.552, 3.182, 8.258], ["Al", 5.137, 7.587, 8.493], ["Rh", -1.176, 7.434, 8.644], ["Rh", -0.459, 11.97, 8.875], ["Rh", 2.797, 8.451, 9.185], ["Al", 3.438, 13.513, 9.193], ["Al", 4.39, 10.385, 9.196], ["Al", 0.457, 9.406, 9.266], ["Al", -1.512, 14.387, 9.296], ["Rh", 6.84, 9.936, 9.311], ["Rh", 2.097, 11.368, 9.367], ["Rh", 5.722, 12.565, 9.37], ["Rh", 1.016, 14.104, 9.705], ["Rh", 7.734, 0.592, 10.092], ["Al", 5.146, 1.399, 10.166], ["Al", 0.208, 2.74, 10.241], ["Rh", 2.68, 2.054, 10.282], ["Al", -0.745, 5.527, 10.3], ["Rh", 6.67, 3.423, 10.318], ["Al", 4.168, 4.183, 10.36], ["Rh", 1.693, 4.795, 10.527], ["Rh", 5.753, 6.174, 10.655], ["Al", 3.283, 6.765, 10.775], ["Rh", 0.79, 7.534, 10.973], ["Al", -1.651, 8.223, 10.985], ["Rh", 4.823, 8.902, 11.18], ["Al", 2.339, 9.669, 11.265], ["Al", 6.296, 11.059, 11.385], ["Rh", -0.152, 10.39, 11.4], ["Rh", 3.855, 11.733, 11.525], ["Al", 1.339, 12.433, 11.537], ["Rh", -1.151, 13.112, 11.622], ["Al", 5.322, 13.777, 11.693], ["Al", 3.28, 0.262, 11.938], ["Rh", 2.799, 14.499, 11.96], ["Rh", 0.8, 1.007, 12.134], ["Al", 7.228, 1.715, 12.197], ["Rh", 4.727, 2.426, 12.376], ["Al", 2.233, 3.136, 12.415], ["Rh", -0.246, 3.813, 12.496], ["Al", 6.239, 4.504, 12.55], ["Rh", 3.77, 5.183, 12.713], ["Al", 1.273, 5.864, 12.772], ["Rh", -1.198, 6.558, 12.896], ["Al", 5.287, 7.237, 12.964], ["Rh", 2.799, 7.942, 13.112], ["Al", 0.315, 8.649, 13.163], ["Rh", 6.779, 9.347, 13.32], ["Al", 4.306, 10.046, 13.364], ["Rh", 1.829, 10.745, 13.517], ["Al", -0.672, 11.458, 13.579], ["Rh", 5.797, 12.133, 13.692], ["Al", 3.311, 12.818, 13.759], ["Rh", 0.81, 13.508, 13.89], ["Al", -1.662, 14.203, 13.912], ["Rh", 7.763, 0.003, 14.089], ["Al", 5.275, 0.7, 14.166], ["Rh", 2.791, 1.399, 14.295], ["Al", 0.3, 2.093, 14.338], ["Rh", 6.752, 2.8, 14.489], ["Al", 4.265, 3.496, 14.605], ["Rh", 1.781, 4.189, 14.686], ["Al", -0.699, 4.881, 14.766], ["Rh", 5.761, 5.57, 14.882], ["Al", 3.283, 6.269, 14.976], ["Rh", 0.802, 6.963, 15.076], ["Al", 7.26, 7.655, 15.154], ["Rh", 4.779, 8.349, 15.272], ["Al", 2.302, 9.045, 15.363], ["Rh", -0.176, 9.743, 15.472], ["Al", 6.275, 10.439, 15.563], ["Rh", 3.799, 11.133, 15.673], ["Al", 1.313, 11.829, 15.766], ["Rh", -1.171, 12.524, 15.864], ["Al", 5.285, 13.219, 15.955], ["Rh", 2.801, 13.909, 16.066], ["Al", 0.319, 14.604, 16.148], ["Rh", 0.818, 0.404, 16.247], ["Al", 7.269, 1.101, 16.342], ["Rh", 4.784, 1.798, 16.466], ["Al", 2.299, 2.494, 16.557]], "upper_crystal": {"fills_the_heights_above_A": 16.607, "vectors_A": [[-8.9356, 0.0, 0.0], [2.9785, -14.8927, 0.0], [3.9714, 1.39, 0.1986]], "atoms_A": [["Rh", 4.781, 1.799, 16.458], ["Al", 2.299, 2.494, 16.557]]}}, "run_times": ["search for the boundary's low forms, on the learned potentials NEP89, PET-MAD-XS and PET-MAD, 5 runs: 7,589 to 7,628 s each on 32 vCPUs (AMD EPYC, Intel Xeon).", "anneals by molecular dynamics, and relaxations with a learned potential, and not DFT, 3 runs (302 to 326 atoms): 627 to 736 s each on one shared H100.", "r²SCAN relaxation of a form of the boundary, in our DFT code, 15 runs (302 to 330 atoms): 14 to 26 s each on one H100.", "r²SCAN relaxation of the guest in the perfect crystal, in our DFT code (144 atoms): 209 s on 16 vCPUs (Intel Xeon).", "r²SCAN single point of the perfect supercell, in our DFT code (144 atoms): 33 s on 16 vCPUs (AMD EPYC).", "r²SCAN single point of the guest in the perfect crystal, in our DFT code (144 atoms): 73 s on one H100.", "r²SCAN single point of the perfect supercell, in our DFT code (144 atoms): 93 s on one H100.", "PBEsol relaxation of the bulk, in our DFT code (2 atoms): 8 s on one H200.", "PBEsol single point of the guest in the perfect crystal, in our DFT code (144 atoms): 36 s on one H100.", "PBEsol single point of the perfect supercell, in our DFT code (144 atoms): 68 s on one H100.", "RPBE relaxation of the bulk, in our DFT code (2 atoms): 7 s on one H200.", "RPBE single point of the guest in the perfect crystal, in our DFT code (144 atoms): 42 s on one H100.", "RPBE single point of the perfect supercell, in our DFT code (144 atoms): 25 s on one H100.", "r²SCAN single point of the bicrystal with its guests, in our DFT code (326 atoms): 155 s on one H100.", "r²SCAN single points of the grains' perfect crystals, in our DFT code (2 atoms): 11 s on one H200.", "PBEsol single point of the bicrystal with its guests, in our DFT code (326 atoms): 70 s on one H100.", "PBEsol single points of the grains' perfect crystals, in our DFT code (2 atoms): 16 s on one H200.", "RPBE single point of the bicrystal with its guests, in our DFT code (326 atoms): 65 s on one H100.", "RPBE single points of the grains' perfect crystals, in our DFT code (2 atoms): 16 s on one H200.", "r²SCAN single point of the bicrystal, in our DFT code (318 atoms): 99 s on one H200.", "PBEsol single point of the bicrystal, in our DFT code (318 atoms): 61 s on one H200.", "RPBE single point of the bicrystal, in our DFT code (318 atoms): 66 s on one H100.", "r²SCAN transmission in our DFT code, 2 runs (462 to 466 atoms): 358 to 378 s each on one H100.", "PBEsol transmission in our DFT code, 2 runs (462 to 466 atoms): 302 to 308 s each on one H100.", "LAK transmission in our DFT code, 2 runs (462 to 466 atoms): 822 to 834 s each on one H100."]}